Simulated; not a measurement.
{"formula": "CaLa6Te8", "space_group": "Fm-3m", "property": "relaxed structure and formation energy", "method": {"name": "r²SCAN+rVV10", "program": "dft"}, "notes": ["A learned potential took the relaxation's first steps, and DFT finished it. No distortion of lower symmetry was looked for, except any that an order of spins or orbitals brings, so the crystal may be unstable against one.", "The values with spin–orbit coupling rest on a further run, with no atom moved. All the others leave it out.", "The hull is built from a list of measured and predicted phases of these elements, in the same method. Most of those were relaxed by a learned potential and then loosely by DFT, which in a few left the potential's cell as it was.", "The states at the Fermi level are averaged over about 0.1 eV.", "A label such as Te1 counts that element's sites, in the structure's order.", "The formation energy is relative to fcc Ca, double hcp La and trigonal Te.", "Our list of phases has no other structure of this formula, so none was compared."], "structure": {"cell": {"a": 12.878}, "sites": [["Ca", "4a", 0, 0, 0], ["La", "24d", 0, 0.25, 0.25], ["Te", "8c", 0.25, 0.25, 0.25], ["Te", "24e", 0.2492, 0, 0]], "relaxed_in": "r²SCAN+rVV10", "before_relaxation": {"source": "a calculated one from the Alexandria database", "space_group": "Fm-3m", "cell": {"a": 12.927}, "sites": [["Ca", "4a", 0, 0, 0], ["La", "24d", 0, 0.25, 0.25], ["Te", "8c", 0.25, 0.25, 0.25], ["Te", "24e", 0.2492, 0, 0]]}}, "values": {"formation_energy_eV_per_atom": -1.857, "energy_above_hull_meV_per_atom": 11, "cohesive_energy_eV_per_atom": 5.03, "band_gap_eV": 0.0, "states_at_fermi_level_per_eV_per_atom": 0.34, "unenhanced_sommerfeld_coefficient_mJ_per_K2_per_mol_of_atoms": 0.8, "density_g_per_cm3": 5.89, "volume_Å3_per_atom": 35.59, "magnetic_order": "none", "formation_energy_with_spin_orbit_eV_per_atom": -1.85, "band_gap_with_spin_orbit_eV": 0.0, "states_at_fermi_level_with_spin_orbit_per_eV_per_atom": 0.34, "dimensions_of_bonding": 3, "is_polar": false, "nearest_neighbours_Å": {"Ca–Te": 3.21, "La–Te": 3.22}, "neighbours": {"Ca": "6 Te at 3.21 Å [CaTe₆ octahedron]", "La": "6 Te at 3.22 Å [LaTe₆ octahedron]", "Te1": "6 La at 3.22 Å", "Te2": "1 Ca at 3.21 Å and 4 La at 3.22 Å"}, "lowest_mixture_of_other_formulas": [{"formula": "LaTe", "space_group": "Fm-3m", "share_of_atoms": 0.533, "formation_energy_eV_per_atom": -1.842, "structure_is_from": "the Materials Project"}, {"formula": "La2Te3", "space_group": "Pnma", "share_of_atoms": 0.333, "formation_energy_eV_per_atom": -1.885, "structure_is_by_analogy": true}, {"formula": "CaTe", "space_group": "Fm-3m", "share_of_atoms": 0.133, "formation_energy_eV_per_atom": -1.927, "structure_is_from": "the Materials Project"}], "energy_above_that_mixture_meV_per_atom": 11}, "notes_on_the_results": {"notes": ["Through its 6 Te, Ca shares edges with 12 La. Through its 6 Te, La shares edges with 2 Ca and 8 La, and corners with 6 La (La–Te–La 180°).", "The relaxed crystal is itself among the listed phases, one from Alexandria.", "No lower state came from starting with parallel spins."], "on_the_method": {"known_error": "On compounds with a large volume per atom in our tests, it missed measured formation enthalpies by 0.06 eV per atom and volumes by 1.7% on average. Its competing phases and elements may have used any of our builds. Put on one zero, their energies agreed within 0.13 meV per atom in nine of ten, but about one magnetic run in fifty ended in another state."}}, "run_times": {"relaxation_and_ground_state": ["The learned potential PET-MAD, first guess at the structure, which DFT may not use (15 atoms): 10 s on 4 vCPUs (AMD EPYC).", "r²SCAN+rVV10 single point, 4 runs (15 atoms): from 12 s (4×4×4 k-mesh, light settings) to 19 s (4×4×4 k-mesh, spin-polarised, light settings) on 4 vCPUs (AMD EPYC), summing to 68 s.", "r²SCAN+rVV10 relaxation, 2 runs (15 atoms): 10 s (6×6×6 k-mesh, 2 steps) and 11 s (4×4×4 k-mesh, 5 steps) on 16 vCPUs (AMD EPYC).", "r²SCAN+rVV10 single point with band energies (15 atoms, 5×5×5 k-mesh, bands at 32 k-points): 14 s on 16 vCPUs (AMD EPYC).", "r²SCAN+rVV10 single point with density of states (15 atoms, 4×4×4 k-mesh, 8×8×8 k-mesh for the density of states): 10 s on 16 vCPUs (AMD EPYC).", "r²SCAN+rVV10+SOC single point with density of states (15 atoms, 4×4×4 k-mesh, 8×8×8 k-mesh for the density of states): 34 s on 16 vCPUs (AMD EPYC).", "Together these used 26 vCPU-minutes."]}}